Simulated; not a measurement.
{"formula": "Li2O2", "space_group": "P6_3/mmc", "property": "thermal expansion", "method": {"name": "the quasi-harmonic approximation to first order (Grüneisen's relation), by finite displacements in r²SCAN", "program": "The DFT code for the forces and stresses, with our own scripts for the phonons and their sums", "known_error": "In our test of r²SCAN on 31 insulators without moments, mostly simple and all bonded in three dimensions, the mean coefficient near 300 K was typically 9% from the measured one, and nine in ten were within 20%, while the seven whose axes were compared, all uniaxial, were typically 1 × 10⁻⁶/K off along an axis and 4 at worst, which a crystal that expands more may exceed."}, "notes": ["The phonons are frozen waves at 4 special wavevectors, in supercells of up to 32 atoms, with the crystal pulled and pushed by up to 0.8%.", "The modes and the stiffness are kept as at 0 K, so above 300 K a real crystal's coefficient usually rises further than these do.", "The full quasi-harmonic approximation, which lets the crystal soften as it swells, tends to overshoot in insulators. Here the full approximation takes each frequency as a straight line in the strain. In our test on seven cubic crystals, a fifth to a third of its rise over the first-order value came from that simplification.", "The listed modes are at the volume of 0 K, and their Grüneisen parameters are for pressure from all sides. A single mode's is less sure than a group's, above all at a low frequency.", "Left out are defects, melting and other changes of phase, and any anharmonicity beyond the modes' shift with strain.", "A mean coefficient is over the directions, and at one temperature unless a range is named. The bulk moduli are Reuss's bound. Those at 0 and 300 K are the static lattice's at those temperatures' volumes, so they have only the softening that comes from swelling. The modes are grouped by frequency, and their Grüneisen parameters are weighted by heat capacity. Those, the thermal pressures and any compliances are at the volume of 0 K with zero-point motion, and the mean coefficient is the thermal pressure over three times the modulus there.", "Wavevectors q are in the reciprocal axes of the conventional cell.", "The remaining notes are on the crystal's structure and ground state.", "The gap in r²SCAN is typically 20 to 30% too narrow, by our tests."], "caution": "Some of these results are doubtful; see the notes after them.", "structure": {"cell": {"a": 3.112, "c": 7.595}, "sites": [["Li", "2a", 0, 0, 0], ["Li", "2c", "1/3", "2/3", 0.25], ["O", "4f", "1/3", "2/3", 0.6494]], "relaxed_in": "r²SCAN", "starting_structure": "a calculated one from the Materials Project"}, "values": {"mean_linear_expansion_at_300_K_1e-6_per_K": 26, "expansion_by_axis_at_300_K_1e-6_per_K": {"a": 28, "b": 28, "c": 23}, "thermal_pressure_by_axis_at_300_K_MPa_per_K": {"a": 6.5, "b": 6.5, "c": 4.9}, "compliances_at_0_K_per_TPa": {"S11 + S12": 4.5, "S13": -0.26, "S33": 5.52}, "mean_linear_expansion_by_temperature_1e-6_per_K": {"100 K": 9.0, "200 K": 21, "300 K": 26, "400 K": 29, "500 K": 30, "700 K": null, "1000 K": null, "1300 K": null}, "mean_linear_expansion_from_300_to_1000_K_1e-6_per_K": null, "fully_quasi_harmonic_expansion_at_300_K_1e-6_per_K": 30, "mean_gruneisen_parameter_at_300_K": 1.55, "mean_frequency_by_third_of_the_modes_cm-1": {"lowest": 222, "middle": 353, "highest": 599}, "gruneisen_parameter_by_third_of_the_modes": {"lowest": 1.9, "middle": 1.5, "highest": 1.0}, "part_of_mean_expansion_by_third_of_the_modes_1e-6_per_K": {"lowest": 13.2, "middle": 9.0, "highest": 4.1}, "thermal_pressure_at_300_K_MPa_per_K": 5.9, "zero_point_swelling_percent_of_volume": 2.33, "volume_at_300_K_Å3_per_atom": 8.25, "density_at_300_K_g_per_cm3": 2.31, "static_bulk_modulus_GPa": 80, "bulk_modulus_at_0_K_GPa": 74, "bulk_modulus_at_300_K_GPa": 71, "heat_capacity_at_constant_pressure_at_300_K_J_per_K_mol_atoms": 19.2, "specific_heat_at_300_K_J_per_g_K": 1.68, "calculated_wavevectors": [{"at": "q = (0, 0, 1/4)", "percent_of_zone": 6.2, "modes_as_cm-1_and_gruneisen_parameter": [[43, 2.2], [43, 2.2], [95, 1.5], [114, 2.4], [114, 2.4], [200, 1.71], [200, 1.71], [239, 1.52], [250, 1.64], [250, 1.64], [312, 2.37], [312, 2.37], [331, 2.18], [331, 2.18], [484, 0.71], [488, 0.69], [505, 1.49], [505, 1.49], [505, 1.47], [505, 1.47], [516, 0.94], [534, 0.93], [806, 0.28], [826, 0.32]]}, {"at": "q = (1/4, 0, 1/4)", "percent_of_zone": 37.5, "modes_as_cm-1_and_gruneisen_parameter": [[143, 1.9], [143, 1.5], [170, 1.5], [215, 1.2], [233, 1.41], [236, 2.12], [254, 2.68], [272, 1.6], [273, 1.86], [282, 1.38], [314, 1.97], [338, 2.08], [349, 1.8], [355, 1.31], [361, 1.58], [396, 1.46], [477, 0.79], [490, 0.74], [504, 1.53], [508, 1.53], [604, 0.97], [646, 0.95], [808, 0.3], [822, 0.33]]}, {"at": "q = (1/2, 0, 1/4)", "percent_of_zone": 18.8, "modes_as_cm-1_and_gruneisen_parameter": [[196, 2.24], [207, 1.86], [208, 1.1], [223, 2.41], [244, 2.19], [260, 1.2], [275, 2.97], [281, 1.49], [320, 1.56], [324, 2.14], [337, 1.47], [345, 1.99], [386, 0.78], [391, 1.07], [412, 1.2], [416, 0.91], [450, 0.86], [485, 0.89], [503, 1.58], [510, 1.59], [570, 1.03], [622, 0.96], [810, 0.32], [817, 0.33]]}, {"at": "q = (1/4, 1/4, 1/4)", "percent_of_zone": 37.5, "modes_as_cm-1_and_gruneisen_parameter": [[186, 2.65], [205, 2.72], [225, 2.51], [249, 2.2], [266, 1.77], [283, 1.6], [299, 2.2], [312, 1.62], [326, 1.53], [329, 1.37], [335, 1.14], [339, 1.36], [375, 1.11], [378, 0.86], [392, 1.18], [403, 1.07], [439, 1.07], [466, 0.94], [518, 1.52], [522, 1.46], [581, 1.04], [592, 0.98], [810, 0.32], [817, 0.33]]}]}, "measured": ["Measured: bulk modulus 94.77 GPa (powder, synchrotron XRD in a diamond anvil cell to 57 GPa).", "Measured: density 2.31 g/cm³ (hexagonal, 298 K).", "Measured: density 2.31 g/cm³.", "Measured: density 2.297 g/cm³.", "Measured: heat capacity 16.88 cal/(mol K), or 17.66 J/(K·mol of atoms) (298 K).", "Measured: heat capacity 16.9 cal/(mol K), or 17.7 J/(K·mol of atoms) (hexagonal, 298 K).", "Measured: heat capacity 16.9 cal/(mol K) (hexagonal, 298 K).", "Measured: volume 8.47 Å³/atom (diffraction)."], "ground_state": {"method": "r²SCAN", "program": "dft", "energy_above_hull_meV_per_atom": 0, "magnetic_order": "none"}, "notes_on_the_results": {"notes": ["As a check, a set that samples the zone more coarsely (2 special wavevectors, in supercells of up to 32 atoms) gives a mean coefficient of 26.3 × 10⁻⁶/K and a mean Grüneisen parameter of 1.55, both at 300 K. Along an axis the two sets' coefficients differ by up to 0.1 × 10⁻⁶/K. Both sets were chosen by the learned potentials PET-OMAD and PET-MAD, which give 27.9 and 28.8 × 10⁻⁶/K for the mean coefficient at 300 K, on structures that the potentials relaxed and DFT didn't.", "By 700 K its length along an axis has changed by over 1.7%, beyond which this first-order theory isn't trusted. At face value, and if the crystal stays solid, its mean coefficients in 10⁻⁶/K are 31.5 at 700 K, 32.2 at 1000 K, 32.5 at 1300 K and an average of 30.7 from 300 to 1000 K, none of which is counted as a result.", "In the coarser set of wavevectors, the Grüneisen parameters of the groups of modes differ by up to 0.03, and their mean frequencies by up to 2%.", "No mode at these wavevectors has a negative Grüneisen parameter.", "In DFT the crystal has no imaginary mode at the wavevectors that were calculated for these numbers, near the volume that zero-point motion gives it. It is stable throughout the zone in the learned potentials PET-OMAD, PET-MAD and PET-OMat, on structures that the potentials relaxed and DFT didn't.", "A separate calculation of its harmonic spectrum, by frozen waves, found no imaginary mode at its own wavevectors."]}, "run_times": {"this_property": ["The learned potential PET-OMAD, relaxation, and quasi-harmonic phonons in supercells (8-atom unit cell): 1.7 min on 4 vCPUs (AMD EPYC).", "The learned potential PET-MAD, relaxation, and quasi-harmonic phonons in supercells (8-atom unit cell): 2.1 min on 4 vCPUs (AMD EPYC).", "The learned potential PET-OMat, relaxation, and quasi-harmonic phonons in supercells (8-atom unit cell): 95 s on 4 vCPUs (AMD EPYC).", "r²SCAN single point, 12 runs (8 atoms, 400 k-points): 5 to 7 s each on 4 vCPUs (AMD EPYC), summing to 74 s.", "r²SCAN single point, 112 runs (32 atoms): from 7 s (56 k-points) to 21 s (81 k-points) on 16 vCPUs (AMD EPYC), summing to 22 min.", "Together these used 6.4 vCPU-hours."]}}